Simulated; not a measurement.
{"formula": "Y6CoTe2", "space_group": "Amm2", "property": "magnetic ground state among collinear orders", "method": {"name": "r²SCAN+rVV10", "program": "dft", "known_error": "On metals of V to Ni other than oxides and halides in our tests, it told rightly whether a magnet has a net moment or is an antiferromagnet in 82 of 96, made strong magnets' net moments 14% too large on average, and gave moments to 13 of 22 that have no magnetic order. Its competing phases and elements may have used any of our builds. Put on one zero, their energies agreed within 0.13 meV per atom in nine of ten, but about one magnetic run in fifty ended in another state."}, "notes": ["The moments are spins alone, and a site's is that within a sphere whose radius is about 0.4 of its atom's shortest bond.", "A label such as Y3 counts that element's sites, in the structure's order.", "The values with spin–orbit coupling rest on a further run, with no atom moved and the spins started along c. All the others leave it out.", "Plain r²SCAN's moments in the antiferromagnetic metals that we tested were about right where the measured ones are large, but 1 to 2 μB too high where those are about 2 μB or less. Plain r²SCAN also gives moments, small or large, to many metals that have no magnetic order."], "caution": "Some of these results are doubtful; see the notes after them.", "structure": {"cell": {"a": 3.968, "b": 14.583, "c": 8.259}, "sites": [["Y", "2a", 0, 0, 0], ["Y", "2b", 0.5, 0, 0.3674], ["Y", "4d", 0, 0.2019, 0.4005], ["Y", "4e", 0.5, 0.1196, 0.7175], ["Co", "2a", 0, 0, 0.6199], ["Te", "4e", 0.5, 0.1663, 0.1014]], "relaxed_in": "r²SCAN+rVV10", "starting_structure": "a calculated one from the Alexandria database"}, "values": {"magnetic_order": "antiferromagnetic", "kind_of_order_is_decided_in_this_method": true, "net_moment_μB_per_formula_unit": 0.0, "site_moments_μB": {"Y3": [0.06, -0.06], "Y2": [0.05, -0.05], "Co": [1.27, -1.27]}, "with_spin_orbit": {"sizes_of_spin_moments_μB": {"Co": 1.26}}, "without_it_on_the_same_k_points": {"sizes_of_spin_moments_μB": {"Co": 1.27}}, "list_of_orders": [{"order": "parallel spins", "energy_meV_per_magnetic_atom": 0}, {"order": "the ground state's order (spins opposed in none of the Co–Co pairs at 3.98 Å and 2/3 at 8.31 Å)", "energy_meV_per_magnetic_atom": 5.9}, {"order": "spins opposed in half of the Co–Co pairs at 3.98 Å and none at 8.31 Å", "energy_meV_per_magnetic_atom": 19.5}, {"order": "spins opposed in all of the Co–Co pairs at 3.98 Å and none at 8.31 Å", "energy_meV_per_magnetic_atom": 84}]}, "ground_state": {"method": "r²SCAN+rVV10", "program": "dft", "energy_above_hull_meV_per_atom": 22}, "notes_on_the_results": {"notes": ["By their coarse meshes of k-points, the list's energies can be several meV off.", "The crystal's relaxation began in space group P-62m with 9 atoms in the primitive cell, and didn't keep that symmetry.", "Spins are parallel out to 8.26 Å, and opposed in all of the Co–Co pairs at 8.38 Å and in none at 9.16 Å. The spins form alternating (010) layers, 7.3 Å apart. In the usual hexagonal axes of the undistorted crystal, they are (100) layers.", "This is the lowest state found from six collinear starts. The list's distances and energies, per Co, are from rougher runs with fewer k-points, on the structure relaxed from parallel spins. With the two compared states relaxed and with the full k-points, this state lies 16.0 meV per Co below parallel spins. The list leaves out further states, from +92 up.", "This order ends lower than in the list, after a relaxation that strains the crystal by up to 1.3% and shifts atoms by up to 0.14 Å."]}}